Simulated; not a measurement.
{"formula": "SrGe4O9", "space_group": "P321", "property": "band gap", "method": {"name": "HSE06, without phonons or spin–orbit coupling, but for the values that name the coupling", "program": "dft"}, "structure": {"cell": {"a": 11.377, "c": 4.77}, "sites": [["Sr", "3e", 0.3273, 0, 0], ["Ge", "1a", 0, 0, 0], ["Ge", "2d", "1/3", "2/3", 0.1075], ["Ge", "3f", 0.8204, 0, 0.5], ["Ge", "6g", 0.1499, 0.6591, 0.6007], ["O", "3f", 0.5112, 0, 0.5], ["O", "6g", 0.0608, 0.1545, 0.237], ["O", "6g", 0.1102, 0.7851, 0.7056], ["O", "6g", 0.1799, 0.5776, 0.8785], ["O", "6g", 0.2498, 0.5105, 0.3285]], "relaxed_in": "r²SCAN", "starting_structure": "a measured one from the Crystallography Open Database"}, "values": {"band_gap_eV": 5.21, "gap_type": "direct", "valence_top_at": "Γ", "conduction_bottom_at": "Γ", "least_direct_gap_eV": 5.21, "band_gap_with_spin_orbit_eV": 5.21}, "ground_state": {"method": "r²SCAN", "program": "dft", "energy_above_hull_meV_per_atom": 0, "band_gap_eV": 4.05, "magnetic_order": "none"}, "notes_on_the_results": {"notes": ["The valence bands are as high at M, to within 0.01 eV.", "Spin–orbit coupling doesn't change the gap in r²SCAN on this structure, and so is taken not to change HSE06's."], "on_the_method": {"known_error": "In our tests on crystals other than halides to which it gave 4 to 6 eV, HSE06 missed 14 measured band gaps by 0.4 eV on average, nearly always too narrow, and 28 edges of absorption by as much, either way."}}, "run_times": {"this_property": ["HSE06 single point with band energies (42 atoms, 16 k-points, bands at 2 k-points): 2.5 min on 16 vCPUs (AMD EPYC).", "r²SCAN+SOC single point with band energies (42 atoms, 20 k-points, with a search for the band edges): 41 min on 16 vCPUs (AMD EPYC).", "Together these used 12 vCPU-hours.", "Of these, the runs added for a study of the band edges with spin–orbit coupling used 11 vCPU-hours."]}}